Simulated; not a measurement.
{"formula": "K2Hf2S5", "space_group": "C2/c", "property": "refractive index and optical absorption", "method": {"name": "r²SCAN+rVV10 by independent particles, moved to HSE06's gap, without excitons, local fields, phonons or spin–orbit coupling", "program": "dft", "known_error": "In our tests on 54 crystals with direct gaps over 1.2 eV, it missed the refractive index measured below the gap by 3% on average, while Abbe numbers were about a quarter too high, and absorption near the edge was often only half the measured."}, "notes": ["The onsets share the error of HSE06's gap. In our tests on 150 semiconductors to which it gave 1 to 4 eV, HSE06 missed the measured gap by 0.3 eV on average, and was up to about 1 eV too narrow in ionic ones.", "Coordinates of k are in the reciprocal axes of the conventional cell.", "The remaining notes are on the crystal's structure and ground state.", "The gap in r²SCAN+rVV10 is typically 20 to 30% too narrow, by our tests."], "structure": {"cell": {"a": 10.89, "b": 7.382, "c": 12.106, "beta": 107.18}, "sites": [["K", "8f", 0.2078, 0.1597, 0.3111], ["Hf", "8f", 0.0919, 0.3366, 0.9414], ["S", "4e", 0, 0.8155, 0.25], ["S", "8f", 0.0253, 0.3753, 0.1172], ["S", "8f", 0.1992, 0.0422, 0.0394]], "relaxed_in": "r²SCAN+rVV10", "starting_structure": "a calculated one from the Open Quantum Materials Database"}, "values": {"refractive_index_at_long_wavelengths": 2.25, "electronic_permittivity": 5.06, "refractive_index_at_589_nm": 2.39, "refractive_index_at_589_nm_by_polarisation": {"perpendicular to the ab plane": 2.36, "along b": 2.36, "along a": 2.44}, "birefringence_at_long_wavelengths": 0.06, "birefringence_at_589_nm": 0.086, "abbe_number": 11, "onset_of_direct_absorption_at_1_per_μm_eV": 3.39, "onset_above_band_gap_eV": 0.32, "onset_of_direct_absorption_at_10_per_μm_eV": 3.5, "direct_absorption_at_589_nm_per_μm": 0, "efficiency_of_an_ideal_solar_cell_0.5_μm_thick_by_direct_absorption_percent": 1.6}, "ground_state": {"method": "r²SCAN+rVV10", "program": "dft", "energy_above_hull_meV_per_atom": 50, "magnetic_order": "none"}, "notes_on_the_results": {"notes": ["Every transition is moved up by 0.66 eV, which makes the least direct gap 3.28 eV, as in HSE06. The band gap in HSE06 is 3.07 eV, and without phonons nothing is absorbed between the two.", "The transition across r²SCAN+rVV10's least direct gap, at the zone-boundary point k = (1, 0, 0), is forbidden or nearly so: its Kane energy 2|p|²/m is under 0.01 eV. The first transition at that point whose mean Kane energy is 1 eV or more lies 0.23 eV higher.", "Some polarisation reaches 1 per μm at 3.38 eV, and at 3.47 eV all of them do, a spread of 0.09 eV. The first polarisation lies along b and the last at 47° from c, 90° apart.", "Up to 10 eV, the mean ε₂, smoothed by 0.1 eV, has peaks of 5.1 at 3.7 eV, 6.0 at 5.2 eV, 5.1 at 7.0 eV and 5.4 at 8.0 eV.", "Sunlight (AM1.5G) offers 1.5 mA/cm² above the band gap of 3.07 eV, of which a film 500 nm thick on a mirror, with no reflection at its front, absorbs 0.7 by direct transitions. With only the radiative loss of a perfect absorber with that gap, a film's efficiency would be 1.6%."]}, "run_times": {"this_property": ["HSE06 single point with band energies (18 atoms, 30 k-points, bands at 5 k-points): 26 s on 32 vCPUs (AMD EPYC).", "r²SCAN+rVV10 single point with independent-particle optics (18 atoms, 42 k-points, 204 bands, k·p interpolation between the k-points): 63 s on 16 vCPUs (Intel Xeon).", "r²SCAN+rVV10 single point with independent-particle optics (18 atoms, 42 k-points, 1 k-point for the optics, 57 empty bands): 25 s on 16 vCPUs (Intel Xeon).", "Together these used 37 vCPU-minutes."]}}